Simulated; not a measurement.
{"material": "amorphous Sr₀.₆La₀.₄O₁.₂ on 4H-SiC", "family": "amorphous insulators on GaN and silicon carbide", "design": {"channel": "4H-SiC", "host": "Sr", "guest": "La", "share": 0.4, "nitrogen": 0}, "what": "one periodic stack of amorphous Sr₀.₆La₀.₄O₁.₂ and 4H-SiC(0001), with two interfaces", "formula": "La16Sr24C120H24O60Si120", "method": "Quenched from the melt with the learned potential PET-MAD, and partly relaxed in r²SCAN with the channel's inner planes held. The barriers use this stack's line-up, HSE06 edges for the channel, and dielectric-dependent PBE0 edges for the vibrating glass. The channel is two mirrored halves, whose backs are capped with hydrogen and face each other across a gap.", "check_against_measurements": {"summary": "Barriers for holes were compared with 18 photoemission values from three groups, mostly of simple oxides on GaN. A change of insulator within one group's values was 0.63 eV off, against 1.03 eV for predicting no change, but among the metal oxides alone it was hardly better than predicting no change. Barriers for electrons failed the same check (1.6 eV off, no better than no change), and oxynitrides, the interface's own dipole and the other properties are unchecked.", "properties": {"barrier for holes": {"bar": "missed, with an error in a change of 0.63 eV, where 0.5 was allowed and predicting no change gives 1.03", "least_change_taken_as_resolved": "0.65 eV"}}, "failed": {"barrier for electrons": "an error in a change of 1.63 eV, against a bar of 0.50 and 1.60 for predicting no change"}}, "known_limit": "Against 12 measured cases on GaN and SiC, ten of this method's conduction edges were within about 0.8 eV, as often high as low. MgO's was about 3 eV too low, and that of an oxide of Al and Ti 1.5 eV too high. So a change in the barrier for electrons between insulators was no better than predicting none.", "caveats": ["By our own rule, a cell is partly crystallised if its cations' strongest Bragg peak is over half a perfect crystal's. Glassy ones have 0.15 to 0.4 of it, and some lie between.", "The hybrid's gaps of these glasses can miss those of real films by about 2 eV either way. Silica's is 9.9 eV against a measured 8.9 (Afanas'ev and Stesmans, 2000), and MgO's barriers on GaN are 2.3 eV for holes and 0.1 for electrons, against a measured 1.2 and 2.8 (Supardan and colleagues, 2019)."], "quench_ps": 13.8, "partly_crystallised": false, "strongest_bragg_peak_of_the_cations": 0.322, "barriers_ev": {"electrons": -0.526, "holes": 1.845}, "r2scan_gap_at_one_k_point_ev": 0.876, "largest_force_left_ev_angstrom": 0.196, "structure_from_learned_potential": {"lattice_angstrom": [[9.228, 5.328, 0.0], [-9.228, 5.328, 0.0], [0.0, 0.0, 48.754]], "sites_fractional": [["Si", 0.0043, 0.5061, 0.5624], ["Si", 0.1646, 0.8355, 0.5623], ["Si", 0.9918, 0.9898, 0.5604], ["Si", 0.1674, 0.3357, 0.5622], ["Si", 0.3354, 0.6683, 0.563], ["Si", 0.3284, 0.1651, 0.5625], ["Si", 0.5049, 0.5013, 0.5633], ["Si", 0.6658, 0.8356, 0.5615], ["Si", 0.4995, 0.0027, 0.5631], ["Si", 0.6679, 0.3325, 0.5638], ["Si", 0.8345, 0.6668, 0.5583], ["Si", 0.8357, 0.1677, 0.5645], ["C", 0.1698, 0.6698, 0.5492], ["C", 0.3333, 0.0017, 0.5493], ["C", 0.1615, 0.164, 0.5495], ["C", 0.3368, 0.5012, 0.5498], ["C", 0.4994, 0.8355, 0.5494], ["C", 0.5003, 0.3326, 0.5502], ["C", 0.6667, 0.6683, 0.5487], ["C", 0.8314, 0.0015, 0.5488], ["C", 0.6689, 0.1675, 0.5502], ["C", 0.8328, 0.498, 0.5492], ["C", 0.9996, 0.8309, 0.547], ["C", 0.0001, 0.3353, 0.55], ["Si", 0.1676, 0.6673, 0.5107], ["Si", 0.3336, 0.0003, 0.5108], ["Si", 0.1658, 0.1663, 0.5107], ["Si", 0.334, 0.5003, 0.5109], ["Si", 0.4995, 0.8339, 0.5108], ["Si", 0.5, 0.3329, 0.5111], ["Si", 0.6666, 0.6668, 0.5101], ["Si", 0.8327, 0.0009, 0.5105], ["Si", 0.6672, 0.1668, 0.5112], ["Si", 0.8331, 0.4993, 0.5104], ["Si", 0.0001, 0.8328, 0.5093], ["Si", 0.9996, 0.3333, 0.511], ["C", 0.1667, 0.5, 0.4977], ["C", 0.3333, 0.8333, 0.4977], ["C", 0.1667, 1.0, 0.4977], ["C", 0.3333, 0.3333, 0.4977], ["C", 0.5, 0.6667, 0.4977], ["C", 0.5, 0.1667, 0.4977], ["C", 0.6667, 0.5, 0.4977], ["C", 0.8333, 0.8333, 0.4977], ["C", 0.6667, 1.0, 0.4977], ["C", 0.8333, 0.3333, 0.4977], ["C", 0.0, 0.6667, 0.4977], ["C", 0.0, 0.1667, 0.4977], ["Si", 0.1667, 0.5, 0.4588], ["Si", 0.3333, 0.8333, 0.4588], ["Si", 0.1667, 1.0, 0.4588], ["Si", 0.3333, 0.3333, 0.4588], ["Si", 0.5, 0.6667, 0.4588], ["Si", 0.5, 0.1667, 0.4588], ["Si", 0.6667, 0.5, 0.4588], ["Si", 0.8333, 0.8333, 0.4588], ["Si", 0.6667, 1.0, 0.4588], ["Si", 0.8333, 0.3333, 0.4588], ["Si", 0.0, 0.6667, 0.4588], ["Si", 0.0, 0.1667, 0.4588], ["C", 0.1667, 0.6667, 0.4459], ["C", 0.3333, 0.0, 0.4459], ["C", 0.1667, 0.1667, 0.4459], ["C", 0.3333, 0.5, 0.4459], ["C", 0.5, 0.8333, 0.4459], ["C", 0.5, 0.3333, 0.4459], ["C", 0.6667, 0.6667, 0.4459], ["C", 0.8333, 0.0, 0.4459], ["C", 0.6667, 0.1667, 0.4459], ["C", 0.8333, 0.5, 0.4459], ["C", 0.0, 0.8333, 0.4459], ["C", 0.0, 0.3333, 0.4459], ["Si", 0.1667, 0.6667, 0.4072], ["Si", 0.3333, 0.0, 0.4072], ["Si", 0.1667, 0.1667, 0.4072], ["Si", 0.3333, 0.5, 0.4072], ["Si", 0.5, 0.8333, 0.4072], ["Si", 0.5, 0.3333, 0.4072], ["Si", 0.6667, 0.6667, 0.4072], ["Si", 0.8333, 0.0, 0.4072], ["Si", 0.6667, 0.1667, 0.4072], ["Si", 0.8333, 0.5, 0.4072], ["Si", 0.0, 0.8333, 0.4072], ["Si", 0.0, 0.3333, 0.4072], ["C", 1.0, 0.5, 0.3944], ["C", 0.1667, 0.8333, 0.3944], ["C", 0.0, 0.0, 0.3944], ["C", 0.1667, 0.3333, 0.3944], ["C", 0.3333, 0.6667, 0.3944], ["C", 0.3333, 0.1667, 0.3944], ["C", 0.5, 0.5, 0.3944], ["C", 0.6667, 0.8333, 0.3944], ["C", 0.5, 1.0, 0.3944], ["C", 0.6667, 0.3333, 0.3944], ["C", 0.8333, 0.6667, 0.3944], ["C", 0.8333, 0.1667, 0.3944], ["Si", 1.0, 0.5, 0.3555], ["Si", 0.1667, 0.8333, 0.3555], ["Si", 0.0, 0.0, 0.3555], ["Si", 0.1667, 0.3333, 0.3555], ["Si", 0.3333, 0.6667, 0.3555], ["Si", 0.3333, 0.1667, 0.3555], ["Si", 0.5, 0.5, 0.3555], ["Si", 0.6667, 0.8333, 0.3555], ["Si", 0.5, 1.0, 0.3555], ["Si", 0.6667, 0.3333, 0.3555], ["Si", 0.8333, 0.6667, 0.3555], ["Si", 0.8333, 0.1667, 0.3555], ["C", 0.1667, 0.6667, 0.3426], ["C", 0.3333, 0.0, 0.3426], ["C", 0.1667, 0.1667, 0.3426], ["C", 0.3333, 0.5, 0.3426], ["C", 0.5, 0.8333, 0.3426], ["C", 0.5, 0.3333, 0.3426], ["C", 0.6667, 0.6667, 0.3426], ["C", 0.8333, 0.0, 0.3426], ["C", 0.6667, 0.1667, 0.3426], ["C", 0.8333, 0.5, 0.3426], ["C", 0.0, 0.8333, 0.3426], ["C", 0.0, 0.3333, 0.3426], ["H", 0.1667, 0.6667, 0.3206], ["H", 0.3333, 0.0, 0.3206], ["H", 0.1667, 0.1667, 0.3206], ["H", 0.3333, 0.5, 0.3206], ["H", 0.5, 0.8333, 0.3206], ["H", 0.5, 0.3333, 0.3206], ["H", 0.6667, 0.6667, 0.3206], ["H", 0.8333, 0.0, 0.3206], ["H", 0.6667, 0.1667, 0.3206], ["H", 0.8333, 0.5, 0.3206], ["H", 0.0, 0.8333, 0.3206], ["H", 0.0, 0.3333, 0.3206], ["Si", 0.9994, 0.5017, 0.9981], ["Si", 0.1639, 0.8319, 0.998], ["Si", 0.999, 0.9981, 0.9976], ["Si", 0.1675, 0.3446, 0.9982], ["Si", 0.3411, 0.6753, 0.9991], ["Si", 0.3362, 0.1741, 0.9976], ["Si", 0.4976, 0.507, 0.0], ["Si", 0.6692, 0.8358, 0.0055], ["Si", 0.5058, 0.0059, 0.0006], ["Si", 0.6685, 0.3341, 0.9989], ["Si", 0.8267, 0.6617, 0.9992], ["Si", 0.834, 0.1662, 0.9995], ["C", 0.1685, 0.6687, 0.0116], ["C", 0.3332, 0.0028, 0.0111], ["C", 0.1667, 0.1704, 0.0105], ["C", 0.3332, 0.5057, 0.0132], ["C", 0.503, 0.8392, 0.0143], ["C", 0.5016, 0.3378, 0.0118], ["C", 0.6661, 0.6673, 0.0141], ["C", 0.8378, 0.0028, 0.0134], ["C", 0.6696, 0.1701, 0.0133], ["C", 0.8332, 0.5001, 0.0125], ["C", 0.9976, 0.8315, 0.0117], ["C", 0.9984, 0.3352, 0.0123], ["Si", 0.1666, 0.6667, 0.0508], ["Si", 0.3328, 0.0006, 0.0507], ["Si", 0.1668, 0.1674, 0.0503], ["Si", 0.3327, 0.5006, 0.0515], ["Si", 0.5002, 0.834, 0.0525], ["Si", 0.5, 0.3337, 0.0509], ["Si", 0.6666, 0.6664, 0.0524], ["Si", 0.8347, 0.0008, 0.052], ["Si", 0.6675, 0.1679, 0.0516], ["Si", 0.8336, 0.4998, 0.0512], ["Si", 0.9998, 0.8329, 0.0508], ["Si", 0.9998, 0.334, 0.051], ["C", 0.1667, 0.5, 0.0644], ["C", 0.3333, 0.8333, 0.0644], ["C", 0.1667, 1.0, 0.0644], ["C", 0.3333, 0.3333, 0.0644], ["C", 0.5, 0.6667, 0.0644], ["C", 0.5, 0.1667, 0.0644], ["C", 0.6667, 0.5, 0.0644], ["C", 0.8333, 0.8333, 0.0644], ["C", 0.6667, 1.0, 0.0644], ["C", 0.8333, 0.3333, 0.0644], ["C", 0.0, 0.6667, 0.0644], ["C", 0.0, 0.1667, 0.0644], ["Si", 0.1667, 0.5, 0.1033], ["Si", 0.3333, 0.8333, 0.1033], ["Si", 0.1667, 1.0, 0.1033], ["Si", 0.3333, 0.3333, 0.1033], ["Si", 0.5, 0.6667, 0.1033], ["Si", 0.5, 0.1667, 0.1033], ["Si", 0.6667, 0.5, 0.1033], ["Si", 0.8333, 0.8333, 0.1033], ["Si", 0.6667, 1.0, 0.1033], ["Si", 0.8333, 0.3333, 0.1033], ["Si", 0.0, 0.6667, 0.1033], ["Si", 0.0, 0.1667, 0.1033], ["C", 0.1667, 0.6667, 0.1162], ["C", 0.3333, 0.0, 0.1162], ["C", 0.1667, 0.1667, 0.1162], ["C", 0.3333, 0.5, 0.1162], ["C", 0.5, 0.8333, 0.1162], ["C", 0.5, 0.3333, 0.1162], ["C", 0.6667, 0.6667, 0.1162], ["C", 0.8333, 0.0, 0.1162], ["C", 0.6667, 0.1667, 0.1162], ["C", 0.8333, 0.5, 0.1162], ["C", 0.0, 0.8333, 0.1162], ["C", 0.0, 0.3333, 0.1162], ["Si", 0.1667, 0.6667, 0.1549], ["Si", 0.3333, 0.0, 0.1549], ["Si", 0.1667, 0.1667, 0.1549], ["Si", 0.3333, 0.5, 0.1549], ["Si", 0.5, 0.8333, 0.1549], ["Si", 0.5, 0.3333, 0.1549], ["Si", 0.6667, 0.6667, 0.1549], ["Si", 0.8333, 0.0, 0.1549], ["Si", 0.6667, 0.1667, 0.1549], ["Si", 0.8333, 0.5, 0.1549], ["Si", 0.0, 0.8333, 0.1549], ["Si", 0.0, 0.3333, 0.1549], ["C", 1.0, 0.5, 0.1677], ["C", 0.1667, 0.8333, 0.1677], ["C", 0.0, 0.0, 0.1677], ["C", 0.1667, 0.3333, 0.1677], ["C", 0.3333, 0.6667, 0.1677], ["C", 0.3333, 0.1667, 0.1677], ["C", 0.5, 0.5, 0.1677], ["C", 0.6667, 0.8333, 0.1677], ["C", 0.5, 1.0, 0.1677], ["C", 0.6667, 0.3333, 0.1677], ["C", 0.8333, 0.6667, 0.1677], ["C", 0.8333, 0.1667, 0.1677], ["Si", 1.0, 0.5, 0.2066], ["Si", 0.1667, 0.8333, 0.2066], ["Si", 0.0, 0.0, 0.2066], ["Si", 0.1667, 0.3333, 0.2066], ["Si", 0.3333, 0.6667, 0.2066], ["Si", 0.3333, 0.1667, 0.2066], ["Si", 0.5, 0.5, 0.2066], ["Si", 0.6667, 0.8333, 0.2066], ["Si", 0.5, 1.0, 0.2066], ["Si", 0.6667, 0.3333, 0.2066], ["Si", 0.8333, 0.6667, 0.2066], ["Si", 0.8333, 0.1667, 0.2066], ["C", 0.1667, 0.6667, 0.2195], ["C", 0.3333, 0.0, 0.2195], ["C", 0.1667, 0.1667, 0.2195], ["C", 0.3333, 0.5, 0.2195], ["C", 0.5, 0.8333, 0.2195], ["C", 0.5, 0.3333, 0.2195], ["C", 0.6667, 0.6667, 0.2195], ["C", 0.8333, 0.0, 0.2195], ["C", 0.6667, 0.1667, 0.2195], ["C", 0.8333, 0.5, 0.2195], ["C", 0.0, 0.8333, 0.2195], ["C", 0.0, 0.3333, 0.2195], ["H", 0.1667, 0.6667, 0.2415], ["H", 0.3333, 0.0, 0.2415], ["H", 0.1667, 0.1667, 0.2415], ["H", 0.3333, 0.5, 0.2415], ["H", 0.5, 0.8333, 0.2415], ["H", 0.5, 0.3333, 0.2415], ["H", 0.6667, 0.6667, 0.2415], ["H", 0.8333, 0.0, 0.2415], ["H", 0.6667, 0.1667, 0.2415], ["H", 0.8333, 0.5, 0.2415], ["H", 0.0, 0.8333, 0.2415], ["H", 0.0, 0.3333, 0.2415], ["Sr", 0.1837, 0.7099, 0.8193], ["O", 0.1574, 0.8288, 0.9642], ["La", 0.947, 0.7786, 0.9322], ["O", 0.0443, 0.822, 0.8363], ["O", 0.0071, 0.5214, 0.5954], ["O", 0.4305, 0.8477, 0.9101], ["La", 0.3514, 0.3057, 0.7439], ["O", 0.1517, 0.5019, 0.6524], ["O", 0.7288, 0.4285, 0.9046], ["O", 0.6298, 0.9515, 0.7121], ["O", 0.2746, 0.2929, 0.8381], ["O", 0.868, 0.9632, 0.6466], ["O", 0.7495, 0.8071, 0.9127], ["O", 0.6686, 0.3264, 0.9652], ["O", 0.7096, 0.146, 0.7835], ["Sr", 0.1486, 0.3376, 0.6899], ["Sr", 0.4181, 0.768, 0.6892], ["O", 0.4291, 0.7397, 0.7744], ["O", 0.178, 0.3492, 0.7683], ["O", 0.3157, 0.1639, 0.5958], ["Sr", 0.2903, 0.0604, 0.6888], ["O", 0.4987, 0.5276, 0.9673], ["O", 0.1618, 0.764, 0.7711], ["O", 0.9868, 0.986, 0.9644], ["O", 0.5121, 0.2709, 0.7066], ["Sr", 0.9017, 0.0383, 0.8884], ["O", 0.2902, 0.8674, 0.7164], ["La", 0.629, 0.8876, 0.9427], ["O", 0.6933, 0.2927, 0.8436], ["O", 0.7805, 0.5434, 0.6484], ["La", 0.6845, 0.1837, 0.702], ["O", 0.7086, 0.1941, 0.6542], ["Sr", 0.2086, 0.5702, 0.7492], ["O", 0.3405, 0.6682, 0.5964], ["O", 0.7963, 0.6414, 0.9666], ["O", 0.407, 0.466, 0.8966], ["Sr", 0.8609, 0.2324, 0.8259], ["Sr", 0.5956, 0.2844, 0.7972], ["Sr", 0.222, 0.7493, 0.6271], ["O", 0.6848, 0.5896, 0.8481], ["O", 0.5329, 0.4692, 0.7717], ["Sr", 0.1522, 0.1945, 0.9362], ["O", 0.9675, 0.9531, 0.5929], ["O", 0.9157, 0.254, 0.7122], ["O", 0.6652, 0.8329, 0.5948], ["O", 0.113, 0.0944, 0.7157], ["O", 0.7314, 0.0859, 0.9115], ["O", 0.0352, 0.4719, 0.8408], ["La", 0.2093, 0.4346, 0.8678], ["O", 0.5269, 0.5148, 0.5966], ["O", 0.8417, 0.1641, 0.5983], ["Sr", 0.4935, 0.3384, 0.867], ["O", 0.1702, 0.371, 0.9656], ["Sr", 0.8555, 0.9591, 0.6958], ["La", 0.081, 0.131, 0.6223], ["O", 0.5619, 0.693, 0.6514], ["Sr", 0.2149, 0.0595, 0.8142], ["La", 0.8857, 0.4055, 0.6327], ["O", 0.4212, 0.1371, 0.8984], ["La", 0.3568, 0.992, 0.937], ["Sr", 0.6227, 0.5335, 0.6875], ["La", 0.8429, 0.3101, 0.9332], ["Sr", 0.5708, 0.7032, 0.8769], ["La", 0.6515, 0.9752, 0.6296], ["O", 0.288, 0.2528, 0.6521], ["La", 0.8678, 0.5367, 0.866], ["O", 0.373, 0.7079, 0.9667], ["O", 0.1489, 0.8425, 0.5946], ["La", 0.354, 0.505, 0.6283], ["O", 0.3823, 0.6597, 0.8403], ["O", 0.7552, 0.9751, 0.8452], ["Sr", 0.2027, 0.5865, 0.934], ["O", 0.405, 0.9653, 0.6534], ["O", 0.1715, 0.3388, 0.5956], ["O", 0.5227, 0.0101, 0.9674], ["Sr", 0.3748, 0.4937, 0.8049], ["O", 0.7929, 0.7304, 0.7147], ["Sr", 0.5472, 0.8998, 0.8151], ["Sr", 0.0171, 0.8443, 0.7437], ["Sr", 0.5733, 0.0654, 0.8759], ["La", 0.3917, 0.9355, 0.7576], ["Sr", 0.9246, 0.1476, 0.7579], ["Sr", 0.63, 0.7205, 0.7509], ["O", 0.6748, 0.3323, 0.5974], ["O", 0.049, 0.3147, 0.9025], ["O", 0.3826, 0.9822, 0.829], ["Sr", 0.8279, 0.8044, 0.8214], ["O", 0.0863, 0.9862, 0.9054], ["O", 0.5014, 0.0107, 0.5967], ["La", 0.5576, 0.4201, 0.9363], ["O", 0.3573, 0.1284, 0.7716], ["O", 0.0528, 0.6753, 0.8993], ["O", 0.3611, 0.5282, 0.7141], ["O", 0.8671, 0.9006, 0.7734], ["La", 0.7697, 0.7201, 0.6221], ["O", 0.3471, 0.1857, 0.9635], ["La", 0.4799, 0.1866, 0.6281], ["O", 0.825, 0.1456, 0.9664], ["O", 0.9942, 0.5012, 0.9647], ["Sr", 0.2036, 0.9019, 0.8764]]}, "structure_after_r2scan": {"lattice_angstrom": [[9.228, 5.328, 0.0], [-9.228, 5.328, 0.0], [0.0, 0.0, 48.754]], "sites_fractional": [["Si", 0.0043, 0.5037, 0.5628], ["Si", 0.1688, 0.8353, 0.5633], ["Si", 0.991, 0.9882, 0.5606], ["Si", 0.1648, 0.3322, 0.5625], ["Si", 0.3354, 0.6656, 0.5637], ["Si", 0.327, 0.1649, 0.5621], ["Si", 0.506, 0.4992, 0.5628], ["Si", 0.6657, 0.8349, 0.5615], ["Si", 0.4993, 0.9995, 0.5626], ["Si", 0.661, 0.3263, 0.5635], ["Si", 0.8348, 0.6652, 0.5531], ["Si", 0.8337, 0.1652, 0.5645], ["C", 0.1696, 0.6681, 0.5499], ["C", 0.3335, 0.0011, 0.5495], ["C", 0.1596, 0.1618, 0.5494], ["C", 0.3362, 0.4987, 0.5503], ["C", 0.4985, 0.8323, 0.5495], ["C", 0.4986, 0.3308, 0.5497], ["C", 0.6679, 0.6678, 0.5486], ["C", 0.8313, 0.9999, 0.5489], ["C", 0.6678, 0.1654, 0.55], ["C", 0.8309, 0.4953, 0.55], ["C", 0.0022, 0.8301, 0.5474], ["C", 0.9988, 0.3339, 0.5502], ["Si", 0.1682, 0.6671, 0.5111], ["Si", 0.3337, 0.0, 0.5109], ["Si", 0.165, 0.166, 0.5107], ["Si", 0.3335, 0.4994, 0.5112], ["Si", 0.4993, 0.8335, 0.5108], ["Si", 0.4991, 0.332, 0.5109], ["Si", 0.6661, 0.667, 0.5094], ["Si", 0.8327, 0.0012, 0.5105], ["Si", 0.6667, 0.1661, 0.5112], ["Si", 0.8327, 0.498, 0.5098], ["Si", 0.0015, 0.8335, 0.509], ["Si", 0.9998, 0.3332, 0.5112], ["C", 0.1667, 0.5, 0.4977], ["C", 0.3333, 0.8333, 0.4977], ["C", 0.1667, 1.0, 0.4977], ["C", 0.3333, 0.3333, 0.4977], ["C", 0.5, 0.6667, 0.4977], ["C", 0.5, 0.1667, 0.4977], ["C", 0.6667, 0.5, 0.4977], ["C", 0.8333, 0.8333, 0.4977], ["C", 0.6667, 1.0, 0.4977], ["C", 0.8333, 0.3333, 0.4977], ["C", 0.0, 0.6667, 0.4977], ["C", 0.0, 0.1667, 0.4977], ["Si", 0.1667, 0.5, 0.4588], ["Si", 0.3333, 0.8333, 0.4588], ["Si", 0.1667, 1.0, 0.4588], ["Si", 0.3333, 0.3333, 0.4588], ["Si", 0.5, 0.6667, 0.4588], ["Si", 0.5, 0.1667, 0.4588], ["Si", 0.6667, 0.5, 0.4588], ["Si", 0.8333, 0.8333, 0.4588], ["Si", 0.6667, 1.0, 0.4588], ["Si", 0.8333, 0.3333, 0.4588], ["Si", 0.0, 0.6667, 0.4588], ["Si", 0.0, 0.1667, 0.4588], ["C", 0.1667, 0.6667, 0.4459], ["C", 0.3333, 0.0, 0.4459], ["C", 0.1667, 0.1667, 0.4459], ["C", 0.3333, 0.5, 0.4459], ["C", 0.5, 0.8333, 0.4459], ["C", 0.5, 0.3333, 0.4459], ["C", 0.6667, 0.6667, 0.4459], ["C", 0.8333, 0.0, 0.4459], ["C", 0.6667, 0.1667, 0.4459], ["C", 0.8333, 0.5, 0.4459], ["C", 0.0, 0.8333, 0.4459], ["C", 0.0, 0.3333, 0.4459], ["Si", 0.1667, 0.6667, 0.4072], ["Si", 0.3333, 0.0, 0.4072], ["Si", 0.1667, 0.1667, 0.4072], ["Si", 0.3333, 0.5, 0.4072], ["Si", 0.5, 0.8333, 0.4072], ["Si", 0.5, 0.3333, 0.4072], ["Si", 0.6667, 0.6667, 0.4072], ["Si", 0.8333, 0.0, 0.4072], ["Si", 0.6667, 0.1667, 0.4072], ["Si", 0.8333, 0.5, 0.4072], ["Si", 0.0, 0.8333, 0.4072], ["Si", 0.0, 0.3333, 0.4072], ["C", 1.0, 0.5, 0.3944], ["C", 0.1667, 0.8333, 0.3944], ["C", 0.0, 0.0, 0.3944], ["C", 0.1667, 0.3333, 0.3944], ["C", 0.3333, 0.6667, 0.3944], ["C", 0.3333, 0.1667, 0.3944], ["C", 0.5, 0.5, 0.3944], ["C", 0.6667, 0.8333, 0.3944], ["C", 0.5, 1.0, 0.3944], ["C", 0.6667, 0.3333, 0.3944], ["C", 0.8333, 0.6667, 0.3944], ["C", 0.8333, 0.1667, 0.3944], ["Si", 1.0, 0.5, 0.3555], ["Si", 0.1667, 0.8333, 0.3555], ["Si", 0.0, 0.0, 0.3555], ["Si", 0.1667, 0.3333, 0.3555], ["Si", 0.3333, 0.6667, 0.3555], ["Si", 0.3333, 0.1667, 0.3555], ["Si", 0.5, 0.5, 0.3555], ["Si", 0.6667, 0.8333, 0.3555], ["Si", 0.5, 1.0, 0.3555], ["Si", 0.6667, 0.3333, 0.3555], ["Si", 0.8333, 0.6667, 0.3555], ["Si", 0.8333, 0.1667, 0.3555], ["C", 0.1667, 0.6667, 0.3426], ["C", 0.3333, 0.0, 0.3426], ["C", 0.1667, 0.1667, 0.3426], ["C", 0.3333, 0.5, 0.3426], ["C", 0.5, 0.8333, 0.3426], ["C", 0.5, 0.3333, 0.3426], ["C", 0.6667, 0.6667, 0.3426], ["C", 0.8333, 0.0, 0.3426], ["C", 0.6667, 0.1667, 0.3426], ["C", 0.8333, 0.5, 0.3426], ["C", 0.0, 0.8333, 0.3426], ["C", 0.0, 0.3333, 0.3426], ["H", 0.1667, 0.6667, 0.3206], ["H", 0.3333, 0.0, 0.3206], ["H", 0.1667, 0.1667, 0.3206], ["H", 0.3333, 0.5, 0.3206], ["H", 0.5, 0.8333, 0.3206], ["H", 0.5, 0.3333, 0.3206], ["H", 0.6667, 0.6667, 0.3206], ["H", 0.8333, 0.0, 0.3206], ["H", 0.6667, 0.1667, 0.3206], ["H", 0.8333, 0.5, 0.3206], ["H", 0.0, 0.8333, 0.3206], ["H", 0.0, 0.3333, 0.3206], ["Si", 0.9974, 0.4987, 0.9982], ["Si", 0.1669, 0.8314, 0.9984], ["Si", 0.0004, 0.9966, 0.9978], ["Si", 0.1649, 0.3405, 0.9987], ["Si", 0.3381, 0.6696, 0.9997], ["Si", 0.3355, 0.1714, 0.9984], ["Si", 0.4942, 0.5021, 0.0006], ["Si", 0.6684, 0.8333, 0.0096], ["Si", 0.5055, 0.0045, 0.0005], ["Si", 0.6674, 0.3329, 0.9986], ["Si", 0.8282, 0.6613, 0.0004], ["Si", 0.8323, 0.1644, 0.9999], ["C", 0.1675, 0.6662, 0.0117], ["C", 0.3341, 0.0011, 0.0116], ["C", 0.1658, 0.1684, 0.0109], ["C", 0.3312, 0.5018, 0.0137], ["C", 0.5023, 0.8365, 0.0141], ["C", 0.5013, 0.336, 0.0121], ["C", 0.6648, 0.665, 0.0143], ["C", 0.8369, 0.9999, 0.0133], ["C", 0.6685, 0.1689, 0.0132], ["C", 0.8324, 0.4986, 0.0127], ["C", 0.999, 0.8306, 0.0118], ["C", 0.9969, 0.3329, 0.0126], ["Si", 0.166, 0.6656, 0.0507], ["Si", 0.3331, 0.0006, 0.0508], ["Si", 0.1669, 0.167, 0.0504], ["Si", 0.3318, 0.4995, 0.0516], ["Si", 0.4994, 0.8337, 0.0529], ["Si", 0.4998, 0.3333, 0.051], ["Si", 0.6663, 0.6654, 0.0529], ["Si", 0.8351, 0.0009, 0.0525], ["Si", 0.6672, 0.1681, 0.0515], ["Si", 0.8336, 0.4993, 0.0512], ["Si", 0.0005, 0.8327, 0.0508], ["Si", 0.9993, 0.3338, 0.051], ["C", 0.1667, 0.5, 0.0644], ["C", 0.3333, 0.8333, 0.0644], ["C", 0.1667, 1.0, 0.0644], ["C", 0.3333, 0.3333, 0.0644], ["C", 0.5, 0.6667, 0.0644], ["C", 0.5, 0.1667, 0.0644], ["C", 0.6667, 0.5, 0.0644], ["C", 0.8333, 0.8333, 0.0644], ["C", 0.6667, 1.0, 0.0644], ["C", 0.8333, 0.3333, 0.0644], ["C", 0.0, 0.6667, 0.0644], ["C", 0.0, 0.1667, 0.0644], ["Si", 0.1667, 0.5, 0.1033], ["Si", 0.3333, 0.8333, 0.1033], ["Si", 0.1667, 1.0, 0.1033], ["Si", 0.3333, 0.3333, 0.1033], ["Si", 0.5, 0.6667, 0.1033], ["Si", 0.5, 0.1667, 0.1033], ["Si", 0.6667, 0.5, 0.1033], ["Si", 0.8333, 0.8333, 0.1033], ["Si", 0.6667, 1.0, 0.1033], ["Si", 0.8333, 0.3333, 0.1033], ["Si", 0.0, 0.6667, 0.1033], ["Si", 0.0, 0.1667, 0.1033], ["C", 0.1667, 0.6667, 0.1162], ["C", 0.3333, 0.0, 0.1162], ["C", 0.1667, 0.1667, 0.1162], ["C", 0.3333, 0.5, 0.1162], ["C", 0.5, 0.8333, 0.1162], ["C", 0.5, 0.3333, 0.1162], ["C", 0.6667, 0.6667, 0.1162], ["C", 0.8333, 0.0, 0.1162], ["C", 0.6667, 0.1667, 0.1162], ["C", 0.8333, 0.5, 0.1162], ["C", 0.0, 0.8333, 0.1162], ["C", 0.0, 0.3333, 0.1162], ["Si", 0.1667, 0.6667, 0.1549], ["Si", 0.3333, 0.0, 0.1549], ["Si", 0.1667, 0.1667, 0.1549], ["Si", 0.3333, 0.5, 0.1549], ["Si", 0.5, 0.8333, 0.1549], ["Si", 0.5, 0.3333, 0.1549], ["Si", 0.6667, 0.6667, 0.1549], ["Si", 0.8333, 0.0, 0.1549], ["Si", 0.6667, 0.1667, 0.1549], ["Si", 0.8333, 0.5, 0.1549], ["Si", 0.0, 0.8333, 0.1549], ["Si", 0.0, 0.3333, 0.1549], ["C", 1.0, 0.5, 0.1677], ["C", 0.1667, 0.8333, 0.1677], ["C", 0.0, 0.0, 0.1677], ["C", 0.1667, 0.3333, 0.1677], ["C", 0.3333, 0.6667, 0.1677], ["C", 0.3333, 0.1667, 0.1677], ["C", 0.5, 0.5, 0.1677], ["C", 0.6667, 0.8333, 0.1677], ["C", 0.5, 1.0, 0.1677], ["C", 0.6667, 0.3333, 0.1677], ["C", 0.8333, 0.6667, 0.1677], ["C", 0.8333, 0.1667, 0.1677], ["Si", 1.0, 0.5, 0.2066], ["Si", 0.1667, 0.8333, 0.2066], ["Si", 0.0, 0.0, 0.2066], ["Si", 0.1667, 0.3333, 0.2066], ["Si", 0.3333, 0.6667, 0.2066], ["Si", 0.3333, 0.1667, 0.2066], ["Si", 0.5, 0.5, 0.2066], ["Si", 0.6667, 0.8333, 0.2066], ["Si", 0.5, 1.0, 0.2066], ["Si", 0.6667, 0.3333, 0.2066], ["Si", 0.8333, 0.6667, 0.2066], ["Si", 0.8333, 0.1667, 0.2066], ["C", 0.1667, 0.6667, 0.2195], ["C", 0.3333, 0.0, 0.2195], ["C", 0.1667, 0.1667, 0.2195], ["C", 0.3333, 0.5, 0.2195], ["C", 0.5, 0.8333, 0.2195], ["C", 0.5, 0.3333, 0.2195], ["C", 0.6667, 0.6667, 0.2195], ["C", 0.8333, 0.0, 0.2195], ["C", 0.6667, 0.1667, 0.2195], ["C", 0.8333, 0.5, 0.2195], ["C", 0.0, 0.8333, 0.2195], ["C", 0.0, 0.3333, 0.2195], ["H", 0.1667, 0.6667, 0.2415], ["H", 0.3333, 0.0, 0.2415], ["H", 0.1667, 0.1667, 0.2415], ["H", 0.3333, 0.5, 0.2415], ["H", 0.5, 0.8333, 0.2415], ["H", 0.5, 0.3333, 0.2415], ["H", 0.6667, 0.6667, 0.2415], ["H", 0.8333, 0.0, 0.2415], ["H", 0.6667, 0.1667, 0.2415], ["H", 0.8333, 0.5, 0.2415], ["H", 0.0, 0.8333, 0.2415], ["H", 0.0, 0.3333, 0.2415], ["Sr", 0.2047, 0.6826, 0.8194], ["O", 0.1664, 0.8308, 0.9645], ["La", 0.9619, 0.7744, 0.9345], ["O", 0.0652, 0.7964, 0.8364], ["O", 0.0011, 0.516, 0.596], ["O", 0.4211, 0.8252, 0.9113], ["La", 0.3568, 0.2666, 0.7453], ["O", 0.1992, 0.5033, 0.6571], ["O", 0.722, 0.3943, 0.9036], ["O", 0.6163, 0.9175, 0.7103], ["O", 0.2853, 0.2636, 0.8395], ["O", 0.8567, 0.9468, 0.6469], ["O", 0.7358, 0.7616, 0.9158], ["O", 0.6672, 0.3268, 0.9649], ["O", 0.7369, 0.1186, 0.7856], ["Sr", 0.1573, 0.3033, 0.6907], ["Sr", 0.3985, 0.7202, 0.6881], ["O", 0.4271, 0.6991, 0.7748], ["O", 0.1814, 0.311, 0.7696], ["O", 0.3125, 0.1692, 0.5954], ["Sr", 0.2816, 0.0192, 0.6902], ["O", 0.4939, 0.5226, 0.9679], ["O", 0.1548, 0.7156, 0.771], ["O", 0.991, 0.985, 0.9646], ["O", 0.5064, 0.2315, 0.7079], ["Sr", 0.9016, 0.0141, 0.8914], ["O", 0.2705, 0.8179, 0.7162], ["La", 0.6051, 0.8612, 0.9417], ["O", 0.7053, 0.26, 0.8438], ["O", 0.783, 0.5342, 0.6476], ["La", 0.6825, 0.1505, 0.7021], ["O", 0.6836, 0.1685, 0.6536], ["Sr", 0.2062, 0.5267, 0.7499], ["O", 0.3395, 0.6617, 0.5973], ["O", 0.797, 0.6443, 0.9676], ["O", 0.422, 0.447, 0.8974], ["Sr", 0.8806, 0.2046, 0.8278], ["Sr", 0.6065, 0.2422, 0.7976], ["Sr", 0.1913, 0.7077, 0.6278], ["O", 0.7053, 0.5659, 0.8487], ["O", 0.5364, 0.4292, 0.773], ["Sr", 0.1629, 0.1956, 0.9368], ["O", 0.9649, 0.9441, 0.593], ["O", 0.9151, 0.2095, 0.7116], ["O", 0.6635, 0.8262, 0.5947], ["O", 0.1084, 0.0509, 0.7183], ["O", 0.725, 0.0599, 0.9116], ["O", 0.0525, 0.448, 0.8417], ["La", 0.222, 0.4086, 0.8689], ["O", 0.5392, 0.5171, 0.5957], ["O", 0.8356, 0.16, 0.5984], ["Sr", 0.5075, 0.313, 0.8685], ["O", 0.1652, 0.3642, 0.9661], ["Sr", 0.8471, 0.9267, 0.6962], ["La", 0.0661, 0.1193, 0.6228], ["O", 0.5651, 0.6726, 0.6511], ["Sr", 0.2386, 0.0324, 0.8164], ["La", 0.8445, 0.3704, 0.6286], ["O", 0.415, 0.0948, 0.8931], ["La", 0.3657, 0.0078, 0.9367], ["Sr", 0.618, 0.4997, 0.6873], ["La", 0.8372, 0.2906, 0.9334], ["Sr", 0.5902, 0.6781, 0.8746], ["La", 0.6288, 0.946, 0.6302], ["O", 0.2684, 0.2042, 0.6535], ["La", 0.8764, 0.5033, 0.8663], ["O", 0.3719, 0.6995, 0.9674], ["O", 0.1617, 0.8462, 0.5959], ["La", 0.3561, 0.4888, 0.6265], ["O", 0.3994, 0.6317, 0.8406], ["O", 0.7687, 0.9402, 0.8466], ["Sr", 0.1984, 0.5787, 0.9347], ["O", 0.3885, 0.9203, 0.6526], ["O", 0.1624, 0.3306, 0.596], ["O", 0.5217, 0.0029, 0.9673], ["Sr", 0.3779, 0.4575, 0.8056], ["O", 0.7865, 0.6934, 0.7143], ["Sr", 0.5739, 0.8726, 0.8123], ["Sr", 0.0095, 0.7998, 0.7431], ["Sr", 0.5703, 0.0244, 0.8737], ["La", 0.3792, 0.887, 0.757], ["Sr", 0.9319, 0.108, 0.7581], ["Sr", 0.6219, 0.6726, 0.7508], ["O", 0.6589, 0.3198, 0.5972], ["O", 0.0494, 0.2939, 0.9022], ["O", 0.4067, 0.9496, 0.826], ["Sr", 0.8476, 0.7761, 0.8214], ["O", 0.0976, 0.9737, 0.9071], ["O", 0.5011, 0.0022, 0.5962], ["La", 0.5977, 0.4654, 0.936], ["O", 0.3651, 0.0893, 0.7722], ["O", 0.0432, 0.6474, 0.9012], ["O", 0.37, 0.4899, 0.7161], ["O", 0.8562, 0.8551, 0.7732], ["La", 0.7625, 0.7091, 0.6229], ["O", 0.3444, 0.1786, 0.9646], ["La", 0.4435, 0.1373, 0.6275], ["O", 0.8226, 0.1388, 0.9672], ["O", 0.9892, 0.4961, 0.9648], ["Sr", 0.2025, 0.8674, 0.8783]]}, "definitions": "The barrier for holes is the channel's valence edge less the insulator's, and that for electrons is the insulator's conduction edge less the channel's. By our own rule, the glass's valence edge passes over one filled level for every 20 anions, which in oxides usually puts it 0.2 to 0.7 eV under the highest, and with nitrogen can put it further. Its conduction edge passes over up to as many empty levels that are spread over fewer than ten atoms.", "run_times": ["r²SCAN and HSE06 on the channel's crystal (8 atoms): 8 s on 16 vCPUs (Intel Xeon).", "melt, quench and vibrations of the glass with PET-MAD, 6 runs (99 atoms): 1,492 to 2,119 s each on 4 vCPUs (AMD EPYC).", "r²SCAN relaxation of the glass in the DFT code, 6 runs (99 atoms): 334 to 785 s each on 16 vCPUs (AMD EPYC, Intel Xeon).", "levels of the glass in the DFT code, once with HSE06 and twice with dielectric-dependent PBE0, 6 runs (99 atoms): 349 to 978 s each on 16 vCPUs (AMD EPYC, Intel Xeon).", "melt and quench of the insulator on the channel with PET-MAD, 10 runs (268 atoms): 1,048 to 1,860 s each on 16 vCPUs (AMD EPYC).", "r²SCAN relaxation of the stack in the DFT code, 10 runs (364 atoms): 319 to 863 s each on 16 vCPUs (Intel Xeon)."]}